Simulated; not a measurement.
{"formula": "AgBiO(AsO4)", "space_group": "C2/c", "property": "relaxed structure and formation energy", "method": {"name": "r²SCAN", "program": "dft", "known_error": "On oxides and halides in our tests, it missed measured formation enthalpies by 0.07 eV per atom and volumes by 1% on average. Its competing phases and elements may have used any of our builds. Put on one zero, their energies agreed within 0.13 meV per atom in nine of ten, but about one magnetic run in fifty ended in another state."}, "notes": ["A learned potential took the relaxation's first steps, and DFT finished it. No distortion of lower symmetry was looked for, except any that an order of spins or orbitals brings, so the crystal may be unstable against one.", "The values with spin–orbit coupling rest on a further run, with no atom moved. All the others leave it out. In our tests on four compounds of Pb, formation energies lay 0.12 eV per atom below measured enthalpies on average without the coupling, and 0.03 below with it.", "The hull is built from a list of measured and predicted phases of these elements, in the same method. Most of those were relaxed by a learned potential and then loosely by DFT, which in a few left the potential's cell as it was.", "In our tests the cohesive energies of 22 transition metals missed by 0.4 eV per atom on average, and a compound carries its elements' errors in proportion.", "Without spin–orbit coupling, which lowers free atoms of Tl, Pb, Bi and Po, the cohesive energy is too high.", "The states at the Fermi level are averaged over about 0.1 eV.", "A label such as O1 counts that element's sites, in the structure's order.", "Our list of phases has no other structure of this formula, so none was compared.", "r²SCAN puts Cu's and Ag's filled d levels too high, so such a compound's gap is typically 0.8 to 1.5 eV too narrow, and can close."], "structure": {"cell": {"a": 7.357, "b": 9.174, "c": 7.852, "beta": 115.47}, "sites": [["Ag", "4e", 0, 0.3295, 0.25], ["Bi", "4a", 0, 0, 0], ["As", "4e", 0, 0.6732, 0.25], ["O", "4e", 0, 0.0873, 0.25], ["O", "8f", 0.1078, 0.2223, 0.64], ["O", "8f", 0.1701, 0.4411, 0.9099]], "relaxed_in": "r²SCAN", "before_relaxation": {"source": "a calculated one from the Alexandria database", "space_group": "C2/c", "cell": {"a": 7.606, "b": 9.273, "c": 8.019, "beta": 116.16}, "sites": [["Ag", "4e", 0, 0.3283, 0.25], ["Bi", "4a", 0, 0, 0], ["As", "4e", 0, 0.6707, 0.25], ["O", "4e", 0, 0.0916, 0.25], ["O", "8f", 0.1009, 0.2247, 0.6356], ["O", "8f", 0.1718, 0.447, 0.9053]]}}, "values": {"formation_energy_eV_per_atom": -1.022, "energy_above_hull_meV_per_atom": 90, "cohesive_energy_eV_per_atom": 3.8, "band_gap_eV": 0.0, "states_at_fermi_level_per_eV_per_atom": 0.16, "unenhanced_sommerfeld_coefficient_mJ_per_K2_per_mol_of_atoms": 0.38, "density_g_per_cm3": 6.55, "volume_Å3_per_atom": 14.95, "magnetic_order": "none", "formation_energy_with_spin_orbit_eV_per_atom": -0.956, "band_gap_with_spin_orbit_eV": 0.0, "states_at_fermi_level_with_spin_orbit_per_eV_per_atom": 0.17, "dimensions_of_bonding": 3, "is_polar": false, "nearest_neighbours_Å": {"As–O": 1.7, "Bi–O": 2.12, "Ag–O": 2.22}, "neighbours": {"Ag": "7 O (1 at 2.22 and 6 at 2.49 to 2.98 Å) [2 more O at 3.55 Å]", "Bi": "6 O (2 at 2.12, 2 at 2.28 and 2 at 2.29 Å) [BiO₆ octahedron]", "As": "4 O at 1.70 Å [AsO₄ tetrahedron, angles 104 to 112°]", "O1": "2 Bi at 2.12 Å and 1 Ag at 2.22 Å", "O2": "1 As at 1.70 Å, 1 Bi at 2.29 Å (As–O–Bi 127°) and 2 Ag at 2.67 and 2.98 Å", "O3": "1 As at 1.70 Å, 1 Bi at 2.28 Å and 1 Ag at 2.49 Å"}, "shortest_distances_of_other_pairs_Å": {"Ag–As": 3.15, "Ag–Bi": 3.6, "Bi–Bi": 3.93}, "lowest_mixture_of_other_formulas": [{"formula": "BiAsO4", "space_group": "I4_1/a", "share_of_atoms": 0.75, "formation_energy_eV_per_atom": -1.43, "structure_is_from": "the Materials Project"}, {"formula": "AgO", "space_group": "P2_1/c", "share_of_atoms": 0.25, "formation_energy_eV_per_atom": -0.156, "structure_is_from": "the Materials Project"}], "energy_above_that_mixture_meV_per_atom": 90}, "notes_on_the_results": {"notes": ["Through its 7 O, Ag shares edges with 2 Ag, 4 Bi and 1 As, and corners with 4 As. Through its 6 O, Bi shares edges with 4 Ag, and corners with 2 Bi (Bi–O–Bi 136°) and 4 As. Through its 4 O, As shares an edge with 1 Ag, and corners with 4 Ag and 4 Bi.", "The formation energy is relative to fcc Ag, rhombohedral Bi, black As (not its usual form) and O₂ molecules.", "No lower state came from starting with parallel or opposed spins.", "It has no gap, as the valence and conduction bands overlap, by at least 0.25 eV.", "With spin–orbit coupling it has no gap, as the valence and conduction bands overlap by at least 0.24 eV. Without it there is none, as they overlap by at least 0.25 eV. The two overlaps come from different k-points, so a change in them needn't all be the coupling's."]}, "run_times": {"relaxation_and_ground_state": ["The learned potential PET-MAD, first guess at the structure, which DFT may not use (16 atoms): 17 s on 4 vCPUs (AMD EPYC).", "r²SCAN single point, 5 runs (16 atoms): from 13 s (96 k-points, light settings) to 17 s (100 k-points, light settings) on 4 vCPUs (AMD EPYC), summing to 76 s.", "r²SCAN single point, 14 runs: from 9 s (16 atoms, 100 k-points, spin-polarised, light settings) to 30 s (32 atoms, 48 k-points, spin-polarised, light settings) on 16 vCPUs (AMD EPYC), summing to 3.6 min.", "r²SCAN relaxation (16 atoms, 160 k-points, 6 steps): 11 s on 16 vCPUs (AMD EPYC).", "r²SCAN single point with band energies, 2 runs (16 atoms, 180 k-points): 11 s (bands at 36 k-points) and 22 s (bands at 298 k-points) on 16 vCPUs (AMD EPYC).", "r²SCAN single point with density of states (16 atoms, 100 k-points, 800-point k-mesh for the density of states): 13 s on 16 vCPUs (AMD EPYC).", "r²SCAN+SOC single point with density of states (16 atoms, 100 k-points, 800-point k-mesh for the density of states): 2.3 min on 16 vCPUs (Intel Xeon).", "r²SCAN+SOC single point with band energies (16 atoms, 100 k-points, bands at 11 k-points): 24 s on 16 vCPUs (AMD EPYC).", "Together these used 2.0 vCPU-hours."]}}